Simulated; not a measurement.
{"reaction": "TaOCl3 → TaOCl2 + Cl", "what": "Loss of Cl from trichlorooxotantalum as a radical, in the gas", "about": "Each species is calculated as one uncharged molecule in vacuum, in its lowest form found, whatever its form in a real solid, liquid or vapour. Molecules are chosen to fill series, and some have never been made.", "series": ["Loss of Cl from MOCl3 as a radical, in the gas", "Loss of X from Ta(O)X3 as a radical, in the gas", "Loss of Cl from TaCl3Z (Z doubly bound) as a radical, in the gas"], "method": {"program": "The DFT code, in Gaussian basis sets, with all electrons and scalar relativity (X2C).", "structures": "Shapes, conformers and spins were searched with the learned potential OrbMol-v2. The lowest few of each spin were then relaxed in PBE0-D3(BJ), which also gave the harmonic vibrations. That used x2c-TZVPPall on C and H, and the energies' basis on other atoms.", "energies": "Single points on those structures, each with a search for lower electronic states, in x2c-TZVPPall (quadruple zeta from K on) with added diffuse functions, and with no counterpoise correction. Open shells are unrestricted, and so is a singlet where that lowers it. Each species has the spin that is lowest in ωB97M-V, which is the main method. ωB97M(2) is a double hybrid. Its second-order term can fail badly for a partly filled d shell, above all in the first row.", "CCSD(T)": "On restricted Hartree–Fock orbitals, in x2c-TZVPPall, plus MP2's change on going to x2c-QZVPPall with added diffuse functions. Hf to Hg instead have cc-pwCVTZ-PP and cc-pwCVQZ-PP, with core potentials. The valence is correlated, with any shells just under it, and the rest is frozen. It isn't extrapolated to a complete basis.", "thermal_terms": "An ideal gas at 1 bar, of rigid rotors with PBE0-D3(BJ)'s unscaled harmonic vibrations. The entropy of modes under about 100 cm⁻¹ is damped by Grimme's formula. Only one conformer counts, so entropies and free energies of floppy molecules are rough. All the methods share these terms, and the spin–orbit shift.", "charges_and_bond_orders": "Intrinsic charges and spin populations come from the DFT code's own form of intrinsic atomic orbitals, and bond orders are Wiberg–Mayer indices in similar orbitals.", "spin_orbit_coupling": "Its shift is that of self-consistent two-component PBE0, in a triple-zeta basis with spin–orbit core potentials on heavy atoms. A light degenerate radical has its first-order lowering instead, and a free F, Cl or Br atom has its hydride's shift plus that lowering (an atom's from the DFT code's built-in PBE atom)."}, "check_against_measurements": "On 30 measured transition metals' bond enthalpies (nearly all to F, Cl or methyl, and none of them to Zr or Hf), ωB97M-V is off by a mean of 18 kJ/mol (4.8%), and passes the marks that were set beforehand. Its changes between like molecules are 23% off, and 47 of the 49 clear ones have the right sign. The other methods' mean errors are PBE0-D3(BJ) 3.7%, r²SCAN-D4 6.2%, ωB97M(2) 5.3%, CCSD(T) 3.8% on 25. CCSD(T)'s leaves out 1 case with a free Cu atom or opposed spins, withheld by a rule made after this check showed that such values can be far off.", "check_of_the_search": "Of 139 random reactions that were searched again, with 2.5 times the effort and other random starts, 0 of 263 species and 2 of 32 saddles came out over 4 kJ/mol lower. The largest fall in a barrier was 41 kJ/mol (13%). The reaction enthalpies moved by a mean of 0.1 kJ/mol (0.04%). That leaves out 1 whose repeat hadn't ended.", "products_less_reactants": {"enthalpy_at_298_K_kJ_per_mol": {"ωB97M-V": 466.8, "PBE0-D3(BJ)": 468.7, "r²SCAN-D4": 477.0, "ωB97M(2)": 470.1, "CCSD(T)": 464.7}, "agreement": "The 5 values agree on its sign. They span 12 kJ/mol, or 3% of ωB97M-V's.", "its_parts_kJ_per_mol": {"ωB97M-V electronic energy": 474.0, "spin–orbit shift": -4.7, "PBE0-D3(BJ) zero-point energy": -5.1, "heating to 298 K": 2.7}, "PBE0-D3(BJ)_entropy_at_298_K_J_per_mol_K": 146, "ωB97M-V_Gibbs_energy_at_1_bar_kJ_per_mol": {"298 K": 423, "500 K": 394, "700 K": 366}, "D3(BJ)_dispersion's_part_of_PBE0's_value_kJ_per_mol": 7.2}, "the_broken_bond_in_PBE0-D3(BJ)": {"ligand": "Cl", "distances_Å": {"Ta–Cl": 2.271}, "bond_order": 1.0, "relaxed_force_constant_N_per_m": 286, "ligand's_intrinsic_charge_e": -0.3, "ligand's_Bader_charge_e": -0.56, "electronic_energy_to_part_the_unrelaxed_fragments_kJ_per_mol": 499, "their_relaxation_afterwards_kJ_per_mol": {"the rest": -24, "the ligand": 0}}, "ceilings_on_the_rate": {"method": "A rough ceiling, as no path was searched: the equilibrium constant, times the rate at which the two products would rejoin if every collision of hard spheres 5 Å across did so, and at most kT/h. A barrier to rejoining, a change of spin or the need to line up makes the real rate lower, perhaps by powers of ten. It's the forward rate alone, in the high-pressure limit, so a small molecule at a reactor's pressure can be far slower, and a surface far faster. The rates aren't checked against measurements, and an error of 10 kJ/mol changes one 8-fold at 300 °C. The methods share their entropies, whose error can be tenfold too, and isn't in the spread.", "200 °C": {"log10_of_the_rate_per_s": {"ωB97M-V": -34.1, "PBE0-D3(BJ)": -34.3, "r²SCAN-D4": -35.2, "ωB97M(2)": -34.5, "CCSD(T)": -33.9}, "spread_across_methods_in_powers_of_ten": 1.4, "in_ωB97M-V": {"set_by": "the products' parting", "ΔH_kJ_per_mol": 467, "log10_of_the_prefactor_of_exp(−ΔH/RT)_per_s": 17.4}}, "300 °C": {"log10_of_the_rate_per_s": {"ωB97M-V": -25.2, "PBE0-D3(BJ)": -25.4, "r²SCAN-D4": -26.1, "ωB97M(2)": -25.5, "CCSD(T)": -25.0}, "spread_across_methods_in_powers_of_ten": 1.1, "in_ωB97M-V": {"set_by": "the products' parting", "ΔH_kJ_per_mol": 467, "log10_of_the_prefactor_of_exp(−ΔH/RT)_per_s": 17.4}}, "400 °C": {"log10_of_the_rate_per_s": {"ωB97M-V": -18.9, "PBE0-D3(BJ)": -19.1, "r²SCAN-D4": -19.7, "ωB97M(2)": -19.2, "CCSD(T)": -18.7}, "spread_across_methods_in_powers_of_ten": 1.0, "in_ωB97M-V": {"set_by": "the products' parting", "ΔH_kJ_per_mol": 467, "log10_of_the_prefactor_of_exp(−ΔH/RT)_per_s": 17.3}}}, "species": [{"species": "TaOCl3", "name": "trichlorooxotantalum", "formula": "Cl3OTa", "spin": "singlet", "starts_relaxed": {"by the learned potential": 16, "by DFT, until clearly higher": 3}, "in_PBE0-D3(BJ)": {"bonds_to_the_centre": [{"ligand": "O", "count": 1, "distances_Å": {"Ta–O": 1.695}, "bond_order": 2.01, "relaxed_force_constant_N_per_m": 920, "ligand's_intrinsic_charge_e": -0.53}, {"ligand": "Cl", "count": 3, "distances_Å": {"Ta–Cl": 2.271}, "bond_order": 1.0, "relaxed_force_constant_N_per_m": 286, "ligand's_intrinsic_charge_e": -0.3}], "angles_degrees": {"Cl–Ta–Cl": [111], "Cl–Ta–O": [108]}, "centre's_charge_e": {"intrinsic": 1.44, "Bader": 2.58}, "dipole_moment_D": 1.65, "highest_filled_level_eV": -9.75, "orbital_gap_eV": 6.99, "zero_point_energy_kJ_per_mol": 18.3, "entropy_at_298_K_J_per_mol_K": 360, "strongest_harmonic_infrared_bands_[cm⁻¹,km/mol]": [[105, 2], [224, 7], [402, 12], [419, 175], [1040, 138]], "atoms_Å": "Ta 0.000 0.000 0.000; O 1.233 -0.936 -0.690; Cl 0.763 2.132 0.167; Cl -0.458 -0.872 2.045; Cl -1.806 -0.123 -1.369"}}, {"species": "TaOCl2", "name": "dichlorooxotantalum", "formula": "Cl2OTa", "spin": "doublet", "⟨S²⟩_in_ωB97M-V": 0.753, "starts_relaxed": {"by the learned potential": 16, "by DFT, until clearly higher": 5}, "in_PBE0-D3(BJ)": {"bonds_to_the_centre": [{"ligand": "O", "count": 1, "distances_Å": {"Ta–O": 1.696}, "bond_order": 2.05, "relaxed_force_constant_N_per_m": 908, "ligand's_intrinsic_charge_e": -0.54}, {"ligand": "Cl", "count": 2, "distances_Å": {"Ta–Cl": 2.282}, "bond_order": 0.96, "relaxed_force_constant_N_per_m": 269, "ligand's_intrinsic_charge_e": -0.35}], "angles_degrees": {"Cl–Ta–Cl": [132], "Cl–Ta–O": [114]}, "centre's_charge_e": {"intrinsic": 1.25, "Bader": 2.16}, "centre's_intrinsic_spin_population": 1.09, "dipole_moment_D": 1.82, "highest_filled_level_eV": -7.17, "orbital_gap_eV": 3.94, "zero_point_energy_kJ_per_mol": 13.2, "entropy_at_298_K_J_per_mol_K": 341, "strongest_harmonic_infrared_bands_[cm⁻¹,km/mol]": [[387, 15], [419, 105], [1036, 154]], "atoms_Å": "Ta 0.000 0.000 0.000; O -0.427 -0.065 -1.640; Cl 1.687 1.466 0.460; Cl -1.222 -1.394 1.331"}}, {"species": "Cl", "name": "chlorine atom", "formula": "Cl", "smiles": "[Cl]", "spin": "doublet", "⟨S²⟩_in_ωB97M-V": 0.752}], "run_times": ["search over shapes, conformers and spins, with the learned potential OrbMol-v2, 2 runs (4 to 5 atoms): 19 to 24 s each on 4 vCPUs (AMD EPYC).", "PBE0-D3(BJ) relaxations and vibrations, in the DFT code, 3 runs (1 to 5 atoms): 5 to 921 s each on 4 vCPUs (AMD EPYC, Intel Xeon).", "single points in four functionals, with PBE0's charges and bond orders, in the DFT code, 3 runs (1 to 5 atoms): 7 to 119 s each on 4 vCPUs (AMD EPYC, Intel Xeon).", "PBE0 single points without and with spin–orbit coupling, in the DFT code, 3 runs (2 to 5 atoms): 3 to 41 s each on 4 vCPUs (AMD EPYC).", "CCSD(T) in a triple-zeta basis, and MP2 in a quadruple-zeta one, in the DFT code (5 atoms): 40 s on 16 vCPUs (AMD EPYC).", "CCSD(T) in a triple-zeta basis, and MP2 in a quadruple-zeta one, in the DFT code (4 atoms): 173 s on 8 vCPUs (AMD EPYC).", "CCSD(T) in a triple-zeta basis, and MP2 in a quadruple-zeta one, in the DFT code (1 atoms): 4 s on 4 vCPUs (AMD EPYC).", "PBE0-D3(BJ) single points of the two unrelaxed fragments, in the DFT code (4 atoms): 10 s on 4 vCPUs (AMD EPYC)."]}